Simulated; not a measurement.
{"formula": "V2Ni3Pd", "space_group": "Pmm2", "property": "relaxed structure and formation energy", "method": {"name": "r²SCAN", "program": "dft", "known_error": "On magnetic metals in our tests, it missed measured formation enthalpies by 0.08 eV per atom and volumes by 2% on average. Its competing phases and elements may have used any of our builds. Put on one zero, their energies agreed within 0.13 meV per atom in nine of ten, but about one magnetic run in fifty ended in another state."}, "notes": ["A learned potential took the relaxation's first steps, and DFT finished it. No distortion of lower symmetry was looked for, except any that an order of spins or orbitals brings, so the crystal may be unstable against one.", "The hull is built from a list of measured and predicted phases of these elements, in the same method. Most of those were relaxed by a learned potential and then loosely by DFT, which in a few left the potential's cell as it was.", "In our tests the cohesive energies of 22 transition metals missed by 0.4 eV per atom on average, and a compound carries its elements' errors in proportion.", "The states at the Fermi level are averaged over about 0.1 eV.", "A label such as V1 counts that element's sites, in the structure's order.", "The formation energy is relative to bcc V, ferromagnetic fcc Ni and fcc Pd (ferromagnetic in r²SCAN, unlike the real metal; the moments lower that metal by about 10 meV per Pd atom).", "Our list of phases has no other structure of this formula, so none was compared."], "caution": "Some of these results are doubtful; see the notes after them.", "values": {"formation_energy_eV_per_atom": -0.21, "energy_above_hull_meV_per_atom": 37, "cohesive_energy_eV_per_atom": 4.78, "band_gap_eV": 0.0, "states_at_fermi_level_per_eV_per_atom": 0.82, "unenhanced_sommerfeld_coefficient_mJ_per_K2_per_mol_of_atoms": 1.94, "density_g_per_cm3": 8.92, "volume_Å3_per_atom": 11.92, "magnetic_order": "ferromagnetic", "kind_of_order_is_decided_in_this_method": false, "dimensions_of_bonding": 3, "is_polar": true, "nearest_neighbours_Å": {"V–Ni": 2.44, "Ni–Ni": 2.49, "Pd–Pd": 2.61}, "neighbours": {"V1": "6 Ni (1 at 2.44, 4 at 2.51 and 1 at 2.89 Å), 2 V at 2.61 Å and 4 Pd at 2.61 Å [cuboctahedron]", "V2": "9 Ni (1 at 2.47, 4 at 2.50 and 4 at 2.53 Å), 2 V at 2.61 Å and 1 Pd at 2.68 Å [cuboctahedron]", "Ni1": "5 V (1 at 2.44 and 4 at 2.53 Å) and 7 Ni (1 at 2.49, 4 at 2.50 and 2 at 2.61 Å) [cuboctahedron]", "Ni2": "3 Ni (1 at 2.49 and 2 at 2.61 Å), 5 V (4 at 2.50 and 1 at 2.89 Å) and 4 Pd at 2.63 Å [cuboctahedron]", "Ni3": "5 V (1 at 2.47 and 4 at 2.51 Å), 6 Ni (4 at 2.50 and 2 at 2.61 Å) and 1 Pd at 2.67 Å [cuboctahedron]", "Pd": "2 Pd at 2.61 Å, 5 V (4 at 2.61 and 1 at 2.68 Å) and 5 Ni (4 at 2.63 and 1 at 2.67 Å) [cuboctahedron]"}, "lowest_mixture_of_other_formulas": [{"formula": "VNi2", "space_group": "Immm", "share_of_atoms": 0.75, "formation_energy_eV_per_atom": -0.226, "structure_is_from": "the Materials Project"}, {"formula": "VPd2", "space_group": "Immm", "share_of_atoms": 0.25, "formation_energy_eV_per_atom": -0.314, "structure_is_from": "the Materials Project"}], "energy_above_that_mixture_meV_per_atom": 37}, "structure": {"cell": {"a": 2.612, "b": 3.505, "c": 7.817}, "sites": [["V", "1a", 0, 0, 0], ["V", "1d", 0.5, 0.5, 0.4737], ["Ni", "1a", 0, 0, 0.3116], ["Ni", "1a", 0, 0, 0.6297], ["Ni", "1d", 0.5, 0.5, 0.1573], ["Pd", "1d", 0.5, 0.5, 0.8163]], "relaxed_in": "r²SCAN", "before_relaxation": {"source": "a calculated one from the Open Quantum Materials Database", "space_group": "Pmm2", "cell": {"a": 2.616, "b": 3.556, "c": 7.848}, "sites": [["V", "1a", 0, 0, 0], ["V", "1d", 0.5, 0.5, 0.4754], ["Ni", "1a", 0, 0, 0.3132], ["Ni", "1a", 0, 0, 0.6316], ["Ni", "1d", 0.5, 0.5, 0.1579], ["Pd", "1d", 0.5, 0.5, 0.8188]]}}, "notes_on_the_results": {"notes": ["The magnetic order is undecided, since the lowest states are too close to rank with confidence. DFT often gives a metal weak moments that the real one lacks, so this one's may not be real."]}, "run_times": {"relaxation_and_ground_state": ["The learned potential PET-OMat, first guess at the structure, which DFT may not use (6 atoms): 11 s on 4 vCPUs (AMD EPYC).", "r²SCAN single point, 8 runs (6 atoms): from 18 s (648 k-points, light settings) to 1.8 min (1,200 k-points, spin-polarised) on 4 vCPUs, summing to 6.0 min.", "r²SCAN single point, 7 runs (12 atoms, spin-polarised, light settings): from 15 s (320 k-points) to 30 s (324 k-points) on 16 vCPUs (AMD EPYC), summing to 2.5 min.", "r²SCAN relaxation, 2 runs (6 atoms): 14 s (1,200 k-points, 5 steps) and 28 s (504 k-points, spin-polarised, 7 steps) on 16 vCPUs (AMD EPYC).", "r²SCAN single point with band energies (6 atoms, 1,200 k-points, bands at 489 k-points, spin-polarised): 40 s on 16 vCPUs (AMD EPYC).", "Together these used 86 vCPU-minutes."]}}